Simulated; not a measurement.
{"formula": "BP", "space_group": "F-43m", "property": "relaxed structure and ground state", "method": {"name": "optB86b-vdW", "program": "VASP 6.6.1", "in_general": "The crystal is relaxed with density functional theory in VASP, a plane-wave PAW code, using optB86b-vdW, a nonlocal van der Waals functional, with spin. DFT starts from a learned potential's guess (PET-MAD or PET-OMat) where that lies near the starting structure, and from the starting structure too where the guess goes far. A few collinear magnetic orders are tried wherever a moment survives, and the relaxation keeps the starting symmetry unless such an order lowers it. All this is at 0 K, for perfectly ordered crystals, without zero-point energy, spin–orbit coupling or a Hubbard U. VASP gives the energies, forces and stresses, and our own optimiser moves the atoms and the cell, with the stress corrected for the finite cutoff."}, "values": {"volume_Å3_per_atom": 11.73, "density_g_per_cm3": 2.96, "formation_energy_eV_per_atom": -0.452, "band_gap_eV": 1.28, "least_direct_gap_eV": 3.43, "magnetic_order": "none"}, "structure": {"cell": {"a": 4.545}, "sites": [["B", "4a", 0, 0, 0], ["P", "4c", 0.25, 0.25, 0.25]], "relaxed_in": "optB86b-vdW", "starting_structure": "a measured one from the Crystallography Open Database", "before_relaxation": {"space_group": "F-43m", "cell": {"a": 4.55}, "sites": [["B", "4a", 0, 0, 0], ["P", "4c", 0.25, 0.25, 0.25]]}}, "measured": ["Measured at an unlisted temperature: a = 4.538 Å (Wyckoff, Crystal Structures, volume 1, 1963; COD 9008835). The relaxed volume is 0.5% larger.", "The calculation began from the structure of COD 1541726 (Nature (London) 179, 1075, 1957)."], "notes_on_the_results": {"notes": ["Relaxed BP: space group F-43m, 2 atoms in the primitive cell, 11.73 Å³ per atom, 2.96 g/cm³", "Neighbours: B has 4 P at 1.97 Å. P has 4 B at 1.97 Å.", "Formation energy: −0.452 eV per atom, from α-rhombohedral B (space group R-3m) and black P (space group Cmce; measured enthalpies start from red P or else from white P, which lies higher).", "Magnetism: no moments survive from a start with parallel spins.", "Band gap (optB86b-vdW): 1.28 eV, indirect, from Γ to a point near k = (0.82, 0, 0). The least direct gap is 3.43 eV, at Γ. Here k is in the reciprocal axes of the conventional cell."]}, "run_times": {"this_calculation": ["VASP, optB86b-vdW single point, 2 runs (2 atoms): 5 s (6×6×6 k-mesh, spin-polarised, light settings) and 7 s (9×9×9 k-mesh) on 16 vCPUs.", "The learned potential PET-OMat, finite-difference Hessian to precondition DFT's relaxation (2 atoms): 8 s on 4 vCPUs (AMD EPYC).", "VASP, optB86b-vdW relaxation (2 atoms, 6×6×6 k-mesh, 3 steps): 10 s on 16 vCPUs (AMD EPYC).", "VASP, optB86b-vdW single point with band energies (2 atoms, 7×7×7 k-mesh, bands at 116 k-points): 16 s on 16 vCPUs (Intel Xeon).", "Together these used 11 vCPU-minutes."]}}